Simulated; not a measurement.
{"series": "Permittivity and gap: rutile TiO₂ with n times 2 Al for Ti and 1 O vacancy, in the lowest arrangement found, as a (101) film at +2% biaxial strain", "what_changes": "the share", "about": "These values are gathered from the members' own records, and the series may have further members that aren't given here. A pair of members is compared in the methods that have both. The methods disagree on it if two put it in opposite orders, each by more than any stated margin, and it's otherwise too close to tell if one is within that margin. Signs are counted likewise. A percentage is null where the mean size is within the margin. Agreement between methods doesn't show that they're right.", "quantities": [{"quantity": "1000 over the static permittivity normal to the film", "methods_and_checks": [{"for": ["n = 0"], "about": "DFT in VASP at 0 K, in small ordered cells, from structures that the learned potential PET-MAD proposed. Each functional has its own relaxations. A ferroelectric cell's permittivity is that of one frozen domain. So a dopant or strain that makes it more polar can lower it here, and yet raise it at room temperature, by bringing the Curie point nearer. No such permittivity has a check against measurements. Of the checks against measurements that bear on such cells, r²SCAN+rVV10 passed 1 and missed 3, as the members' records say. Undoped rutile TiO₂ is much too soft here. Its permittivity in r²SCAN+rVV10 is about 270 along a and 440 along c, against a measured 90 and 167 at room temperature, and 115 and 251 at 4 K (Samara and Peercy). So it probably turns polar too readily with strain or dopants. In PBEsol even the stress-free crystal distorts, by its vibration at (½, ½, ¼), which the real one doesn't."}, {"for": ["n = 1 in 16 formula units, Ti₁₄Al₂O₃₁", "n = 1 in 8 formula units, Ti₆Al₂O₁₅"], "about": "DFT in VASP at 0 K, in small ordered cells, from structures that the learned potential PET-MAD proposed. Each functional has its own relaxations. A ferroelectric cell's permittivity is that of one frozen domain. So a dopant or strain that makes it more polar can lower it here, and yet raise it at room temperature, by bringing the Curie point nearer. No such permittivity has a check against measurements. Of the checks against measurements that bear on such cells, r²SCAN+rVV10 passed 1 and missed 4, as the members' records say. It missed the check of changes with doping and alloying. A doped cell is one arrangement in one shape of cell, either of which can decide the sign of a change. Undoped rutile TiO₂ is much too soft here. Its permittivity in r²SCAN+rVV10 is about 270 along a and 440 along c, against a measured 90 and 167 at room temperature, and 115 and 251 at 4 K (Samara and Peercy). So it probably turns polar too readily with strain or dopants. In PBEsol even the stress-free crystal distorts, by its vibration at (½, ½, ¼), which the real one doesn't."}], "members": [{"member": "n = 0", "note": "Its own record lists a doubt.", "r²SCAN+rVV10": 4.1, "PBEsol": 3.5, "LDA": 2.6}, {"member": "n = 1 in 16 formula units, Ti₁₄Al₂O₃₁", "note": "Its own record lists a doubt."}, {"member": "n = 1 in 8 formula units, Ti₆Al₂O₁₅", "note": "As the cell repeats, its added Al atoms form endless sheets of sites under 4.7 Å apart. By formal charges, its ions' shifts give a polarisation in µC/cm² of 15.3 in r²SCAN+rVV10, 16.6 in PBEsol and 14.2 in the LDA. Its own record lists a doubt.", "r²SCAN+rVV10": 15.9, "PBEsol": 13.7}]}, {"quantity": "1000 over the mean static permittivity", "methods_and_checks": [{"for": ["n = 0"], "about": "DFT in VASP at 0 K, in small ordered cells, from structures that the learned potential PET-MAD proposed. Each functional has its own relaxations. A ferroelectric cell's permittivity is that of one frozen domain. So a dopant or strain that makes it more polar can lower it here, and yet raise it at room temperature, by bringing the Curie point nearer. No such permittivity has a check against measurements. Of the checks against measurements that bear on such cells, r²SCAN+rVV10 passed 1 and missed 3, as the members' records say. Undoped rutile TiO₂ is much too soft here. Its permittivity in r²SCAN+rVV10 is about 270 along a and 440 along c, against a measured 90 and 167 at room temperature, and 115 and 251 at 4 K (Samara and Peercy). So it probably turns polar too readily with strain or dopants. In PBEsol even the stress-free crystal distorts, by its vibration at (½, ½, ¼), which the real one doesn't."}, {"for": ["n = 1 in 16 formula units, Ti₁₄Al₂O₃₁", "n = 1 in 8 formula units, Ti₆Al₂O₁₅"], "about": "DFT in VASP at 0 K, in small ordered cells, from structures that the learned potential PET-MAD proposed. Each functional has its own relaxations. A ferroelectric cell's permittivity is that of one frozen domain. So a dopant or strain that makes it more polar can lower it here, and yet raise it at room temperature, by bringing the Curie point nearer. No such permittivity has a check against measurements. Of the checks against measurements that bear on such cells, r²SCAN+rVV10 passed 1 and missed 4, as the members' records say. It missed the check of changes with doping and alloying. A doped cell is one arrangement in one shape of cell, either of which can decide the sign of a change. Undoped rutile TiO₂ is much too soft here. Its permittivity in r²SCAN+rVV10 is about 270 along a and 440 along c, against a measured 90 and 167 at room temperature, and 115 and 251 at 4 K (Samara and Peercy). So it probably turns polar too readily with strain or dopants. In PBEsol even the stress-free crystal distorts, by its vibration at (½, ½, ¼), which the real one doesn't."}], "members": [{"member": "n = 0", "note": "Its own record lists a doubt.", "r²SCAN+rVV10": 3.9, "PBEsol": 3.8, "LDA": 2.2}, {"member": "n = 1 in 16 formula units, Ti₁₄Al₂O₃₁", "note": "Its own record lists a doubt."}, {"member": "n = 1 in 8 formula units, Ti₆Al₂O₁₅", "note": "As the cell repeats, its added Al atoms form endless sheets of sites under 4.7 Å apart. By formal charges, its ions' shifts give a polarisation in µC/cm² of 15.3 in r²SCAN+rVV10, 16.6 in PBEsol and 14.2 in the LDA. Its own record lists a doubt.", "r²SCAN+rVV10": 22.1, "PBEsol": 19.9, "LDA": 21.8}]}, {"quantity": "the permittivity between fields of ±1 MV/cm normal to the film", "methods_and_checks": [{"for": ["n = 0"], "about": "DFT in VASP at 0 K, in small ordered cells, from structures that the learned potential PET-MAD proposed. Each functional has its own relaxations. Of the checks against measurements that bear on such cells, r²SCAN+rVV10 passed none and missed 1, as the members' records say."}, {"for": ["n = 1 in 16 formula units, Ti₁₄Al₂O₃₁", "n = 1 in 8 formula units, Ti₆Al₂O₁₅"], "about": "DFT in VASP at 0 K, in small ordered cells, from structures that the learned potential PET-MAD proposed. Each functional has its own relaxations. Of the checks against measurements that bear on such cells, r²SCAN+rVV10 passed none and missed 1, as the members' records say. A doped cell is one arrangement in one shape of cell, either of which can decide the sign of a change."}], "members": [{"member": "n = 0", "note": "The field switches it in PBEsol. Its own record lists a doubt.", "r²SCAN+rVV10": 342.0, "PBEsol": 425.0, "LDA": 320.0}, {"member": "n = 1 in 16 formula units, Ti₁₄Al₂O₃₁", "note": "The field switches it in every functional. Its own record lists a doubt."}, {"member": "n = 1 in 8 formula units, Ti₆Al₂O₁₅", "note": "As the cell repeats, its added Al atoms form endless sheets of sites under 4.7 Å apart. Its own record lists a doubt.", "r²SCAN+rVV10": 62.2, "PBEsol": 71.6, "LDA": 61.5}]}, {"quantity": "the gap, in eV", "methods_and_checks": [{"for": ["n = 0"], "about": "DFT in VASP at 0 K, in small ordered cells, from structures that the learned potential PET-MAD proposed. Each functional has its own relaxations, but for the hybrids and any G₀W₀, which are on the r²SCAN+rVV10 structures. Of the checks against measurements that bear on such cells, HSE06 passed 1 and missed none, as the members' records say."}, {"for": ["n = 1 in 16 formula units, Ti₁₄Al₂O₃₁", "n = 1 in 8 formula units, Ti₆Al₂O₁₅"], "about": "DFT in VASP at 0 K, in small ordered cells, from structures that the learned potential PET-MAD proposed. Each functional has its own relaxations, but for the hybrids and any G₀W₀, which are on the r²SCAN+rVV10 structures. Of the checks against measurements that bear on such cells, HSE06 passed 1 and missed none, as the members' records say. A doped cell is one arrangement in one shape of cell, either of which can decide the sign of a change."}], "members": [{"member": "n = 0", "note": "Its own record lists a doubt.", "r²SCAN+rVV10": 2.27, "PBEsol": 1.95, "LDA": 1.87, "HSE06": 3.45, "dielectric-dependent hybrid": 3.1}, {"member": "n = 1 in 16 formula units, Ti₁₄Al₂O₃₁", "note": "Its own record lists a doubt.", "r²SCAN+rVV10": 2.4, "PBEsol": 2.09, "LDA": 1.99, "HSE06": 3.6, "dielectric-dependent hybrid": 3.44}, {"member": "n = 1 in 8 formula units, Ti₆Al₂O₁₅", "note": "As the cell repeats, its added Al atoms form endless sheets of sites under 4.7 Å apart. Its own record lists a doubt.", "r²SCAN+rVV10": 2.54, "PBEsol": 2.16, "LDA": 2.11, "HSE06": 3.77, "dielectric-dependent hybrid": 3.79}], "agreement": {"margin": 0.02, "all methods": {"on_each_member's_sign": {"agree": 3, "disagree": 0}, "on_each_pair's_order": {"agree": 3, "disagree": 0}}, "PBEsol against r²SCAN+rVV10": {"on_each_member's_sign": {"agree": 3, "disagree": 0}, "on_each_pair's_order": {"agree": 3, "disagree": 0}, "mean_difference": -0.337, "mean_absolute_difference_as_percent_of_the_mean_size": 14.0, "mean_absolute_difference_in_changes_between_members_as_percent_of_their_mean_size": 25.9}, "LDA against r²SCAN+rVV10": {"on_each_member's_sign": {"agree": 3, "disagree": 0}, "on_each_pair's_order": {"agree": 3, "disagree": 0}, "mean_difference": -0.413, "mean_absolute_difference_as_percent_of_the_mean_size": 17.2, "mean_absolute_difference_in_changes_between_members_as_percent_of_their_mean_size": 11.1}, "HSE06 against r²SCAN+rVV10": {"on_each_member's_sign": {"agree": 3, "disagree": 0}, "on_each_pair's_order": {"agree": 3, "disagree": 0}, "mean_difference": 1.2, "mean_absolute_difference_as_percent_of_the_mean_size": 50.1, "mean_absolute_difference_in_changes_between_members_as_percent_of_their_mean_size": 18.5}, "dielectric-dependent hybrid against r²SCAN+rVV10": {"on_each_member's_sign": {"agree": 3, "disagree": 0}, "on_each_pair's_order": {"agree": 3, "disagree": 0}, "mean_difference": 1.04, "mean_absolute_difference_as_percent_of_the_mean_size": 43.3, "mean_absolute_difference_in_changes_between_members_as_percent_of_their_mean_size": 155.6}}}]}